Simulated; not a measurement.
{"formula": "LiNH2", "space_group": "I-4", "property": "orbital make-up of the electronic states", "method": {"name": "r²SCAN, with Löwdin's projections of the states", "program": "our DFT code", "known_error": "In our tests on 61 crystals, our DFT code and VASP agreed within 0.05 eV on a centre and 1 point on a share nine times in ten, but another choice of orbitals often changes a share by 10 to 60% of itself, and typically moves a centre by 0.1 eV, or by 0.3 for an early metal's d and 0.7 for a metal's p."}, "notes": ["Our DFT code projects the states on free atoms' orbitals, made orthogonal by Löwdin's method, and our own script averages over energy, so counts and shares are approximate.", "A shell's centre is the mean energy of the middle 80% of its filled states, over all its element's atoms, and its marks are the means around their 10% and 90% points. Its count includes its share of the bonds, so a formally empty shell has one too.", "What a shell has below the lowest energy that is counted, as in the 2s bands of N, O and F, is left out, so its count can be short.", "Energies are from the valence-band top, and states are counted down to −12 eV. A shell may have gaps between its marks, so its centre is a mean and needn't be a level. Weight in a distant band can pull a mark far out, and the centre too.", "The shares of the highest filled and the lowest empty state are means over any states that are degenerate with them. Those within 0.3 eV can differ, since a flatter band nearby can outweigh that state.", "The remaining notes are on the crystal's structure and ground state.", "The gap in r²SCAN is typically 20 to 30% too narrow, by our tests."], "caution": "Some of these results are doubtful; see the notes after them.", "values": {"filled_shells": {"N 2p": {"electrons_per_atom": 4.6, "centre_eV": -2.45, "lower_mark_eV": -5.9, "upper_mark_eV": -0.2}, "H 1s": {"electrons_per_atom": 0.4, "centre_eV": -5.43, "lower_mark_eV": -6.5, "upper_mark_eV": -2.9}}, "shares_within_0.3_eV_of_the_valence_band_top_percent": {"N 2p": 95, "the rest": 5}, "shares_within_0.3_eV_of_the_conduction_band_bottom_percent": {"H 1s": 17, "N 2p": 8, "the rest": 75}, "shares_of_the_highest_filled_state_percent": {"N 2p": 96, "the rest": 3}, "shares_of_the_lowest_empty_state_percent": {"H 1s": 16, "N 2p": 6, "the rest": 78}}, "structure": {"cell": {"a": 4.942, "c": 10.257}, "sites": [["Li", "2a", 0, 0, 0], ["Li", "2c", 0, 0.5, 0.25], ["Li", "4e", 0, 0, 0.2435], ["N", "8g", 0.2309, 0.255, 0.1341], ["H", "8g", 0.0836, 0.3325, 0.6248], ["H", "8g", 0.1099, 0.7292, 0.4412]], "relaxed_in": "r²SCAN", "starting_structure": "a measured one, of the deuterated compound, from the Crystallography Open Database"}, "ground_state": {"method": "r²SCAN", "program": "our DFT code", "energy_above_hull_meV_per_atom": 0, "magnetic_order": "none"}, "notes_on_the_results": {"notes": ["The rest of the states lies in shells that aren't named, such as most elements' outer s, or in no orbital, as between the atoms. At the conduction-band bottom it is so large that the named shells are a poor description. Most metals' empty p shells aren't projected on, so their neighbours' counts and shares take in part of that weight.", "The remaining notes are on the crystal's structure and ground state.", "Only estimates put some other structures of this formula higher, so one may still be lower. They rest partly on a stored DFT result in our DFT code's r²SCAN+rVV10, shifted by a fit to the scale of our DFT code's r²SCAN, and partly on structures that a learned potential relaxed, and DFT didn't."]}, "run_times": {"this_property": ["Our DFT code, r²SCAN single point with density of states (16 atoms, 6×6×6 k-mesh, 13×13×13 k-mesh for the density of states): 13 s on 16 vCPUs (AMD EPYC)."]}}